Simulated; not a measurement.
{"formula": "Ba2CuWO6", "space_group": "I4/mmm", "property": "electric field gradients and quadrupole couplings", "method": {"name": "r²SCAN", "program": "dft", "known_error": "In our tests on 74 crystals, none a known magnet or with a U, 83 quadrupole couplings lay typically 10% from the measured ones, but small ones can be far off, and in four salts with nearly degenerate d orbitals Fe's Mössbauer splittings were mostly 1.6 to 3 times too large."}, "notes": ["The gradients are for atoms at rest. Vzz is the tensor's principal value of largest size. A coupling is the size of eQVzz/h, for the isotope's tabulated quadrupole moment Q (Stone, IAEA, INDC(NDS)-0833, 2021). A site's number counts its element's sites in the structure's order.", "Spin–orbit coupling is left out, which can move the gradients at and beside W. In our tests it moved some heavy elements' by next to nothing, and Bi's in Bi₂Se₃ by over half.", "We haven't compared a gradient at W with measurement, so the known error doesn't cover it.", "The gradients are those of the magnetic state, whose order, uneven filling of the orbitals or slight distortion can give a site a gradient or an asymmetry that the structure's symmetry forbids. Where it makes a site's atoms differ, the largest is given. An NQR line leaves out the hyperfine field of that order, which would split it.", "The remaining notes are on the crystal's structure and ground state.", "A measured crystal that otherwise matches it is reported with a distortion to a lower symmetry, which the calculated one lacks.", "r²SCAN can choose the wrong magnetic order, or give one to a crystal that really has none."], "caution": "The crystal's structure or ground state is in some doubt; see the notes after the results.", "structure": {"cell": {"a": 5.539, "c": 8.792}, "sites": [["Ba", "4d", 0, 0.5, 0.25], ["Cu", "2a", 0, 0, 0], ["W", "2b", 0, 0, 0.5], ["O", "4e", 0, 0, 0.2824], ["O", "8h", 0.2535, 0.2535, 0]], "relaxed_in": "r²SCAN", "starting_structure": "a measured one from the Crystallography Open Database"}, "values": {"sites": {"Ba": {"Vzz_1e21_V_per_m2": 0.46, "asymmetry": 0.0, "isotope": "137Ba", "quadrupole_coupling_size_MHz": 2.65, "highest_NQR_line_MHz": 1.32}, "Cu": {"Vzz_1e21_V_per_m2": -15.8, "asymmetry": 0.0, "Vzz_axis": "along c", "isotope": "63Cu", "quadrupole_coupling_size_MHz": 84.0, "highest_NQR_line_MHz": 42.0}, "W": {"Vzz_1e21_V_per_m2": -16.8, "asymmetry": 0.03}, "O1": {"Vzz_1e21_V_per_m2": 0.68, "asymmetry": 0.01, "isotope": "17O", "quadrupole_coupling_size_MHz": 0.422, "highest_NQR_line_MHz": 0.127}, "O2": {"Vzz_1e21_V_per_m2": 5.68, "asymmetry": 0.21, "isotope": "17O", "quadrupole_coupling_size_MHz": 3.52, "highest_NQR_line_MHz": 1.05}}}, "ground_state": {"method": "r²SCAN", "program": "dft", "energy_above_hull_meV_per_atom": 12, "magnetic_order": "antiferromagnetic"}, "notes_on_the_results": {"notes": ["By Löwdin's projections, Cu's d orbitals hold 9.27 electrons, and dxy + dx²−y² − (dxz + dyz)/2 − dz² is −0.63, with z along the axis of Vzz. These counts move charge from anions to cations, so they compare only between sites with like neighbours, and to about 0.03 electron. A positive imbalance makes Vzz more positive, but uneven p orbitals, which aren't counted, often outweigh it.", "The remaining notes are on the crystal's structure and ground state.", "The crystal's relaxation began in space group I4/m with 10 atoms in the primitive cell, and ended within 0.03 Å of the higher symmetry of space group I4/mmm.", "Without a U, the gap in r²SCAN of a compound with moments on an open d shell can be several times too narrow."]}, "run_times": {"this_property": ["r²SCAN single point with electric field gradients (20 atoms, 168 k-points, spin-polarised): 48 s on 16 vCPUs (AMD EPYC).", "r²SCAN single point (20 atoms, 168 k-points, spin-polarised): 61 s on 16 vCPUs (AMD EPYC).", "Together these used 29 vCPU-minutes."]}}